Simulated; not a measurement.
{"formula": "TiRh", "space_group": "P4/mmm", "property": "core-level shift in X-ray photoemission", "of": {"line": "Rh 3d", "reference": "rhodium, in space group 225"}, "method": {"name": "r²SCAN without spin–orbit coupling, with a core electron lifted to the Fermi level on one atom in a supercell of 32 atoms, and the valence electrons relaxed (ΔSCF). Our own script subtracts the reference crystal's result", "program": "VASP 6.6.1", "known_error": "Our only tests on magnets were ten lines of Fe, Co, Ni, NiO, Co₃Sn₂S₂, CuBi₂O₄ and VN (to which r²SCAN gives moments), of which divalent Cu's lay 1.5 eV below the measured one, and the others from 0.7 below to 0.4 above, while in ionic oxides without moments most lines were about 1 eV too high."}, "notes": ["A positive shift is a higher binding energy than the reference's. The initial-state part is from the level's depth in the ground state, and the screening part is positive where the hole is screened less well than in the reference. Satellites, vibrations and surfaces are left out.", "The level's depth is from the crystal's own cell, and the screening part from two runs of the supercell with the same settings, with the hole and without. There the hole's atom is a species of its own, and the others may have softer PAW files.", "The reference was calculated at its measured structure.", "The remaining notes are on the crystal's structure and ground state.", "A real form can lie above another if it is made at high pressure or temperature. DFT can also misrank two forms, as r²SCAN puts rutile above anatase, and hcp Co above bcc."], "caution": "The crystal's structure or ground state is in some doubt; see the notes after the results.", "structure": {"cell": {"a": 2.945, "c": 3.395}, "sites": [["Ti", "1a", 0, 0, 0], ["Rh", "1d", 0.5, 0.5, 0.5]], "relaxed_in": "r²SCAN", "starting_structure": "a calculated one from the Materials Project"}, "values": {"binding_energy_from_the_fermi_level_eV": 307.47, "binding_energy_shift_eV": 0.27, "initial_state_part_eV": 0.13, "screening_part_eV": 0.14, "counted_from": "the Fermi level", "reference_counted_from": "the Fermi level"}, "ground_state": {"method": "r²SCAN", "program": "our DFT code", "energy_above_hull_meV_per_atom": 24, "magnetic_order": "antiferromagnetic", "kind_of_order_is_decided_in_this_method": false}, "notes_on_the_results": {"notes": ["The spins were started in the crystal's antiferromagnetic order. The reference, rhodium, is calculated with no moments allowed, so any shift includes what the moments themselves do.", "The remaining notes are on the crystal's structure and ground state.", "The crystal lies 24 meV per atom above another structure of this formula, one built by analogy with a form of ZrRh, in space group Cmcm.", "The magnetic order is undecided, since the lowest states are too close to rank with confidence. DFT often gives a metal weak moments that the real one lacks, so this one's may not be real."]}, "run_times": {"this_property": ["VASP, r²SCAN ground state with its core levels, 2 runs: 19 s (1 atom, 25×25×25 k-mesh) and 2.9 min (4 atoms, 3,584 k-points, spin-polarised) on 16 vCPUs (AMD EPYC).", "VASP, r²SCAN ΔSCF core-level binding energy from a ground state and a core-hole run, 2 runs: 7.0 min (27 atoms, 4×4×4 k-mesh) and 12 min (32 atoms, 75 k-points, spin-polarised) on 16 vCPUs (AMD EPYC).", "Together these used 6.0 vCPU-hours.", "Its runs, timed or not, include those on its reference."]}}